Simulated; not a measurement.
{"formula": "Zr2RuPdBi2", "space_group": "I-42d", "property": "effective masses", "method": {"name": "r²SCAN without spin–orbit coupling or phonons, as the bare bands' conductivity masses, averaged over each edge's carriers at 300 K", "program": "The DFT code and BoltzTraP2 26.3.1", "known_error": "We have no test on the edges of a gap that may lie between d levels, whose masses depend strongly on the functional."}, "notes": ["A carrier's mass is the harmonic mean over directions.", "The distance to the next band is the least at one k-point, among the states within 0.1 eV of the edge.", "Spin–orbit coupling on its heavy atoms can change the masses markedly.", "Coordinates of k are in the reciprocal axes of the conventional cell."], "caution": "The crystal's structure or ground state is in some doubt; see the notes after the results.", "structure": {"cell": {"a": 6.45, "c": 12.856}, "sites": [["Zr", "8d", 0.2405, 0.25, 0.125], ["Ru", "4a", 0, 0, 0], ["Pd", "4b", 0, 0, 0.5], ["Bi", "8d", 0.7521, 0.25, 0.125]], "relaxed_in": "r²SCAN", "starting_structure": "a calculated one from the Open Quantum Materials Database"}, "values": {"electron_mass_mₑ": 0.8, "electron_masses_by_direction_mₑ": {"in the ab plane": 0.68, "along c": 1.2}, "electron_density_of_states_mass_mₑ": 1.2, "effective_density_of_conduction_states_at_300_K_per_cm3": 3.3e+19, "conduction_bottom_at": "near k = (0, 0, 0.73)", "distance_to_the_next_conduction_band_eV": 0.0, "hole_mass_mₑ": 0.59, "hole_masses_by_direction_mₑ": {"in the ab plane": 0.59, "along c": 0.58}, "hole_density_of_states_mass_mₑ": 1.4, "effective_density_of_valence_states_at_300_K_per_cm3": 4.1e+19, "valence_top_at": "Γ", "distance_to_the_next_valence_band_eV": 0.0}, "ground_state": {"method": "r²SCAN", "program": "dft", "energy_above_hull_meV_per_atom": 0, "magnetic_order": "none"}, "notes_on_the_results": {"notes": ["The remaining notes are on the crystal's structure and ground state.", "Spin–orbit coupling narrows the gap in r²SCAN little, if at all. In our tests on such compounds of Pb, Bi or Po, that gap was typically 20 to 30% narrower than HSE06's, which may itself be too wide."]}, "run_times": {"this_property": ["r²SCAN single point with band energies, 2 runs (12 atoms, 5×5×5 k-mesh): 29 s (bands at 1 k-point) and 44 s (bands at 27 k-points) on 4 vCPUs (AMD EPYC).", "r²SCAN single point with band energies, 5 runs (12 atoms, 5×5×5 k-mesh): from 24 s (bands at 160 k-points) to 44 s (bands at 320 k-points) on 16 vCPUs (AMD EPYC), summing to 2.8 min.", "BoltzTraP2, band interpolation and Boltzmann transport (12 atoms, 8 bands, 645 irreducible k-points): 20 s on 4 vCPUs (AMD EPYC).", "Together these used 50 vCPU-minutes."]}}